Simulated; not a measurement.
{"material": "amorphous Ti₀.₉Y₀.₁O₁.₁₉N₀.₅₁ on SiGe₃", "family": "amorphous insulators on silicon, germanium and other cubic channels", "design": {"channel": "SiGe3", "host": "Ti", "guest": "Y", "share": 0.1, "nitrogen": 0.3}, "what": "one cell of amorphous Ti₀.₉Y₀.₁O₁.₁₉N₀.₅₁", "formula": "Ti36Y4N20O48", "method": "Quenched from the melt with the learned potential PET-MAD, which also gave the vibrations, and relaxed with its cell in r²SCAN (our DFT code). The gap with vibrations is from one snapshot, so its difference from the gap at rest is noisy. A gap is at Γ. It passes over one filled level for every 20 anions, and up to as many empty ones that are spread over fewer than ten atoms. Our DFT code is version 0.2.0, and VASP is version 6.6.1, in our patched build r10. PET-MAD gives forces in two ways, as the gradient of its energy and by a quicker direct prediction, which needn't agree with it. This cell was quenched with the gradient, and the glasses in the method's own check against measurements with the direct forces. The optical permittivity is from r²SCAN in VASP.", "check_against_measurements": {"summary": "This method failed its check, against internal photoemission from one group on 12 channels and photoemission from seven groups on silicon. Between channels, a change in the insulator's conduction edge over the channel's valence edge was 0.68 eV off (root mean square), where 0.5 was allowed and predicting no change gives 0.70. A change of insulator was 0.69 eV off for electrons, against 0.64, and 0.87 for holes, against 0.92. Without silica, both were about twice as far off as predicting no change. Against internal photoemission, the conduction edges of insulators other than silica lay 0.5 eV too low on silicon, on average, and 0.5 eV too high on germanium. Barriers for holes were 0.7 eV too high on average, and Al₂O₃'s and HfO₂'s on silicon 0.9 to 2.3 eV too high. Nine of the alloy channels weren't compared, SiGe among them. The channel's gap, which the barrier for electrons subtracts, is unchecked, as are the density, the permittivity and the bonds.", "properties": {}}, "caveats": ["By our own rule, a cell is partly crystallised if its cations' strongest Bragg peak is over half a perfect crystal's. Glassy ones have 0.15 to 0.4 of it, and some lie between.", "The hybrid's gaps of these glasses can miss those of real films by about 2 eV either way. Silica's is 9.9 eV against a measured 8.9 (Afanas'ev and Stesmans, 2000)."], "quench_ps": 14.1, "partly_crystallised": false, "density_g_cm3": 3.954, "optical_permittivity_zz": 6.318, "gap_ev": {"r2scan": 2.371, "hse06": 3.282, "dielectric_dependent_pbe0": 3.294, "dielectric_dependent_pbe0_with_vibrations": 3.231}, "cations": {"Ti": {"anions_around": 5.444, "median_bond_angstrom": 1.956}, "Y": {"anions_around": 7.0, "median_bond_angstrom": 2.326}}, "largest_force_left_ev_angstrom": 0.04, "structure_from_learned_potential": {"lattice_angstrom": [[10.991, 0.0, 0.0], [0.0, 10.991, 0.0], [0.0, 0.0, 10.991]], "sites_fractional": [["Ti", 0.6845, 0.0187, 0.1895], ["Ti", 0.9979, 0.099, 0.1927], ["Ti", 0.7071, 0.305, 0.1707], ["N", 0.0238, 0.1982, 0.0463], ["Ti", 0.1174, 0.0021, 0.6428], ["O", 0.4265, 0.4812, 0.5623], ["Ti", 0.5139, 0.4976, 0.2272], ["Y", 0.4285, 0.9662, 0.9553], ["N", 0.0902, 0.4266, 0.2113], ["O", 0.0017, 0.7852, 0.2298], ["O", 0.5626, 0.0078, 0.0922], ["Ti", 0.5949, 0.4936, 0.5694], ["O", 0.7698, 0.1545, 0.1006], ["O", 0.032, 0.4101, 0.6594], ["O", 0.5741, 0.8396, 0.8292], ["O", 0.3749, 0.2779, 0.6611], ["Y", 0.7192, 0.6847, 0.0933], ["O", 0.0393, 0.1142, 0.5475], ["Ti", 0.913, 0.1853, 0.6267], ["Ti", 0.7606, 0.55, 0.3452], ["Ti", 0.4834, 0.754, 0.7154], ["Ti", 0.8927, 0.9101, 0.8738], ["O", 0.1418, 0.0152, 0.2332], ["N", 0.4894, 0.3956, 0.8947], ["Ti", 0.8592, 0.4652, 0.6384], ["N", 0.1861, 0.2694, 0.8813], ["N", 0.6364, 0.5839, 0.9179], ["Ti", 0.1083, 0.5388, 0.5511], ["Ti", 0.747, 0.6827, 0.8053], ["O", 0.5943, 0.3204, 0.4929], ["N", 0.2624, 0.9704, 0.5014], ["O", 0.0169, 0.2149, 0.3025], ["N", 0.3503, 0.5112, 0.3052], ["O", 0.4766, 0.0926, 0.5182], ["O", 0.5185, 0.8871, 0.5951], ["Ti", 0.7995, 0.1946, 0.9257], ["O", 0.6737, 0.1659, 0.3047], ["Ti", 0.4197, 0.3185, 0.0488], ["O", 0.5097, 0.651, 0.135], ["Ti", 0.4666, 0.5613, 0.9446], ["Ti", 0.9783, 0.3734, 0.3594], ["O", 0.6748, 0.2248, 0.8325], ["N", 0.8436, 0.7454, 0.9341], ["O", 0.1932, 0.6712, 0.171], ["N", 0.8144, 0.8283, 0.7132], ["Ti", 0.7292, 0.234, 0.4447], ["Ti", 0.9375, 0.7823, 0.604], ["O", 0.4749, 0.0703, 0.7679], ["N", 0.8681, 0.5546, 0.7967], ["O", 0.6922, 0.501, 0.1904], ["O", 0.6945, 0.4197, 0.6968], ["Ti", 0.0502, 0.3551, 0.8149], ["O", 0.6179, 0.9348, 0.3436], ["O", 0.3467, 0.8312, 0.092], ["O", 0.1279, 0.4023, 0.4455], ["N", 0.3483, 0.7207, 0.5898], ["O", 0.9588, 0.6124, 0.5824], ["O", 0.3906, 0.0173, 0.2953], ["N", 0.5657, 0.5606, 0.3929], ["O", 0.1761, 0.6409, 0.4356], ["O", 0.9887, 0.9681, 0.0094], ["Ti", 0.3342, 0.208, 0.8066], ["O", 0.7959, 0.3517, 0.3163], ["O", 0.1064, 0.7207, 0.893], ["Ti", 0.3534, 0.7074, 0.1953], ["Ti", 0.8677, 0.8477, 0.2953], ["Ti", 0.241, 0.3768, 0.2991], ["N", 0.3038, 0.2395, 0.3945], ["O", 0.7621, 0.7058, 0.299], ["O", 0.3826, 0.7724, 0.3547], ["O", 0.7587, 0.5342, 0.5173], ["O", 0.8754, 0.0154, 0.2739], ["O", 0.7723, 0.0218, 0.8822], ["Ti", 0.0339, 0.5959, 0.2208], ["Ti", 0.123, 0.3308, 0.0596], ["Ti", 0.2531, 0.0745, 0.3568], ["Y", 0.1397, 0.8542, 0.0832], ["O", 0.7586, 0.8728, 0.1491], ["N", 0.5374, 0.3276, 0.1711], ["O", 0.2207, 0.0019, 0.9679], ["O", 0.3805, 0.6552, 0.834], ["N", 0.2373, 0.0828, 0.7335], ["N", 0.9254, 0.2396, 0.801], ["O", 0.0503, 0.4559, 0.9509], ["O", 0.2693, 0.2881, 0.1446], ["N", 0.1137, 0.8115, 0.6338], ["Ti", 0.2331, 0.7918, 0.5], ["Ti", 0.3738, 0.9948, 0.6579], ["Ti", 0.4032, 0.5984, 0.4442], ["Ti", 0.4297, 0.2526, 0.5109], ["N", 0.9375, 0.5426, 0.3499], ["O", 0.3378, 0.8672, 0.7698], ["O", 0.3762, 0.4871, 0.0712], ["O", 0.9009, 0.8488, 0.4628], ["N", 0.8773, 0.315, 0.523], ["O", 0.7654, 0.1151, 0.5731], ["Ti", 0.0979, 0.0902, 0.9058], ["Ti", 0.6563, 0.4071, 0.8678], ["N", 0.0071, 0.9991, 0.7733], ["O", 0.7556, 0.3541, 0.0032], ["Ti", 0.4786, 0.935, 0.4127], ["Y", 0.6611, 0.9958, 0.7102], ["Ti", 0.2217, 0.7178, 0.7569], ["Ti", 0.9677, 0.6175, 0.9264], ["O", 0.4049, 0.1734, 0.9625], ["O", 0.9248, 0.5961, 0.0939], ["O", 0.1899, 0.5702, 0.6949], ["O", 0.5978, 0.6404, 0.6676]]}, "structure_after_r2scan": {"lattice_angstrom": [[11.065, -0.166, -0.069], [-0.166, 10.966, -0.274], [-0.069, -0.274, 10.833]], "sites_fractional": [["Ti", 0.6889, 0.0154, 0.1913], ["Ti", 0.9866, 0.0966, 0.1785], ["Ti", 0.7061, 0.3024, 0.1717], ["N", 0.0124, 0.1947, 0.0266], ["Ti", 0.118, 0.9977, 0.6291], ["O", 0.4288, 0.4647, 0.5527], ["Ti", 0.5221, 0.5062, 0.2248], ["Y", 0.4246, 0.9659, 0.9554], ["N", 0.087, 0.4355, 0.2119], ["O", 0.0082, 0.7965, 0.2467], ["O", 0.5747, 0.0056, 0.0828], ["Ti", 0.5976, 0.4905, 0.5758], ["O", 0.7903, 0.1522, 0.1075], ["O", 0.0304, 0.4186, 0.6568], ["O", 0.5658, 0.8602, 0.829], ["O", 0.3498, 0.2748, 0.6547], ["Y", 0.7252, 0.6805, 0.1038], ["O", 0.041, 0.1146, 0.5449], ["Ti", 0.9096, 0.1806, 0.6165], ["Ti", 0.7651, 0.5543, 0.3556], ["Ti", 0.4798, 0.7644, 0.7124], ["Ti", 0.8889, 0.8997, 0.8763], ["O", 0.1348, 0.0212, 0.2272], ["N", 0.478, 0.373, 0.8747], ["Ti", 0.8631, 0.4659, 0.6436], ["N", 0.192, 0.2706, 0.8845], ["N", 0.6295, 0.5688, 0.9212], ["Ti", 0.101, 0.5528, 0.5492], ["Ti", 0.7465, 0.6671, 0.8107], ["O", 0.5935, 0.3161, 0.4939], ["N", 0.2533, 0.9674, 0.4977], ["O", 0.0242, 0.2225, 0.2817], ["N", 0.3545, 0.5128, 0.3016], ["O", 0.4614, 0.0993, 0.5133], ["O", 0.5113, 0.8974, 0.5918], ["Ti", 0.8218, 0.1931, 0.9335], ["O", 0.6632, 0.1691, 0.2929], ["Ti", 0.4122, 0.3205, 0.0506], ["O", 0.5268, 0.6654, 0.1646], ["Ti", 0.4634, 0.5452, 0.9157], ["Ti", 0.9763, 0.3748, 0.3553], ["O", 0.6875, 0.2121, 0.8275], ["N", 0.8415, 0.7382, 0.9413], ["O", 0.1953, 0.6735, 0.17], ["N", 0.8039, 0.814, 0.723], ["Ti", 0.7236, 0.2302, 0.4436], ["Ti", 0.9403, 0.7958, 0.6254], ["O", 0.4689, 0.087, 0.7656], ["N", 0.865, 0.5437, 0.8067], ["O", 0.6991, 0.4992, 0.1957], ["O", 0.6903, 0.4145, 0.7007], ["Ti", 0.0609, 0.3515, 0.8049], ["O", 0.6133, 0.9403, 0.3402], ["O", 0.3491, 0.8269, 0.0847], ["O", 0.1269, 0.408, 0.4468], ["N", 0.3482, 0.7112, 0.5811], ["O", 0.9564, 0.6216, 0.5993], ["O", 0.3806, 0.0125, 0.2891], ["N", 0.573, 0.5621, 0.3982], ["O", 0.1528, 0.6469, 0.4141], ["O", 0.9903, 0.963, 0.0135], ["Ti", 0.3405, 0.2176, 0.8097], ["O", 0.7961, 0.349, 0.3181], ["O", 0.105, 0.7187, 0.8955], ["Ti", 0.36, 0.7063, 0.1879], ["Ti", 0.8756, 0.8574, 0.3119], ["Ti", 0.2373, 0.3833, 0.302], ["N", 0.2994, 0.2431, 0.385], ["O", 0.7734, 0.7095, 0.3147], ["O", 0.3815, 0.7739, 0.3524], ["O", 0.7583, 0.5343, 0.5289], ["O", 0.8777, 0.0244, 0.2886], ["O", 0.7846, 0.0248, 0.8869], ["Ti", 0.0445, 0.6058, 0.2414], ["Ti", 0.1129, 0.3312, 0.0578], ["Ti", 0.2475, 0.0746, 0.3524], ["Y", 0.1415, 0.8527, 0.0874], ["O", 0.7664, 0.87, 0.1599], ["N", 0.5371, 0.3312, 0.1635], ["O", 0.2176, 0.9978, 0.9681], ["O", 0.3824, 0.6621, 0.8281], ["N", 0.2284, 0.079, 0.7366], ["N", 0.9349, 0.2342, 0.7909], ["O", 0.0484, 0.4503, 0.9473], ["O", 0.2627, 0.3015, 0.1404], ["N", 0.1266, 0.8004, 0.6306], ["Ti", 0.2342, 0.7851, 0.491], ["Ti", 0.3701, 0.0029, 0.6517], ["Ti", 0.414, 0.5941, 0.4472], ["Ti", 0.4205, 0.2647, 0.5082], ["N", 0.9394, 0.5414, 0.3636], ["O", 0.3394, 0.8716, 0.764], ["O", 0.3952, 0.5028, 0.0646], ["O", 0.9111, 0.8639, 0.484], ["N", 0.873, 0.3112, 0.5221], ["O", 0.7573, 0.1107, 0.5665], ["Ti", 0.1043, 0.0791, 0.8942], ["Ti", 0.6516, 0.382, 0.8652], ["N", 0.0057, 0.9648, 0.7621], ["O", 0.7579, 0.3463, 0.0048], ["Ti", 0.4742, 0.94, 0.4077], ["Y", 0.6553, 0.0156, 0.7238], ["Ti", 0.2226, 0.7199, 0.754], ["Ti", 0.9704, 0.6166, 0.9366], ["O", 0.4006, 0.17, 0.9721], ["O", 0.9371, 0.6041, 0.104], ["O", 0.193, 0.5666, 0.6918], ["O", 0.5881, 0.6376, 0.6765]]}, "run_times": ["r²SCAN and HSE06 on the channel's crystal in our DFT code (8 atoms): 227 s on 16 vCPUs (AMD EPYC).", "melt and quench of the insulator on the channel with PET-MAD, 10 runs (234 atoms): 623 to 1,504 s each on 16 vCPUs (AMD EPYC, Intel Xeon).", "r²SCAN relaxation of the stack in our DFT code, 10 runs (234 atoms): 295 to 646 s each on 16 vCPUs (Intel Xeon).", "melt, quench and vibrations of the glass with PET-MAD, on its energy's gradient, 6 runs (108 atoms): 2,384 to 2,624 s each on 4 vCPUs (Intel Xeon).", "r²SCAN relaxation of the glass in our DFT code, 6 runs (108 atoms): 149 to 499 s each on 16 vCPUs (AMD EPYC).", "levels of the glass in our DFT code, once with HSE06 and twice with dielectric-dependent PBE0, 6 runs (108 atoms): 331 to 683 s each on 16 vCPUs (AMD EPYC, Intel Xeon)."]}